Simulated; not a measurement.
{"formula": "Ag4As", "space_group": "I4/m", "property": "electric field gradients and quadrupole couplings", "method": {"name": "r²SCAN", "program": "dft", "known_error": "In our tests on 74 crystals, 83 quadrupole couplings of various elements lay typically 10% from the measured ones, and within 25% four times in five, though small ones can be far off."}, "notes": ["The gradients are for atoms at rest. Vzz is the tensor's principal value of largest size. A coupling is the size of eQVzz/h, for the isotope's tabulated quadrupole moment Q (Stone, IAEA, INDC(NDS)-0833, 2021)."], "caution": "Some of these results are doubtful; see the notes after them.", "values": {"sites": {"Ag": {"Vzz_1e21_V_per_m2": 0.78, "asymmetry": 0.83}, "As": {"Vzz_1e21_V_per_m2": -1.56, "asymmetry": 0.0, "Vzz_axis": "along c", "isotope": "75As", "quadrupole_coupling_size_MHz": 11.7, "highest_NQR_line_MHz": 5.86}}}, "structure": {"cell": {"a": 6.547, "c": 4.124}, "sites": [["Ag", "8h", 0.197, 0.3973, 0], ["As", "2a", 0, 0, 0]], "relaxed_in": "r²SCAN", "starting_structure": "a calculated one from the Alexandria database"}, "ground_state": {"method": "r²SCAN", "program": "dft", "energy_above_hull_meV_per_atom": 88, "magnetic_order": "none"}, "notes_on_the_results": {"notes": ["By Löwdin's projections, As's p orbital along the axis of Vzz holds 1.33 electrons, and the two across it 1.33 each on average. These counts move charge from anions to cations, so they compare only between sites with like neighbours, and to about 0.03 electron. In our tests an imbalance of under 0.2 electron followed the gradient poorly.", "At Ag, a coarser mesh of k-points may change the gradient by up to a quarter, or by 0.04 × 10²¹ V/m² where it is small.", "Where the asymmetry is near 1, Vzz's sign and axis say little."]}, "run_times": {"this_property": ["r²SCAN single point with electric field gradients (5 atoms, 4,860 k-points): 14 s on 16 vCPUs (AMD EPYC).", "r²SCAN single point with electric field gradients (5 atoms, 2,592 k-points): 27 s on 4 vCPUs (AMD EPYC).", "r²SCAN single point (5 atoms, 1,215 k-points): 20 s on 4 vCPUs (AMD EPYC).", "Together these used 6.9 vCPU-minutes."]}}